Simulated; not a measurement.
{"material": "amorphous Si₇₀Y₁₈B₁₂ oxynitride with 57% N", "family": "silicate glasses and oxynitrides", "design": {"base": "Si", "second": "Y", "second_percent": 18, "third": "B", "third_percent": 12, "fourth": null, "fourth_percent": 0, "nitrogen": 57}, "nominal_atomic_percent": {"B": 4.92, "N": 33.64, "O": 25.37, "Si": 28.69, "Y": 7.38}, "method": "One cell of this glass, which learned potentials quenched from the melt and DFT then relaxed. One cell's values scatter about the glass's. Springs kept the hot anions from pairing. So fast a quench leaves more disorder than a real glass has, and the composition may really crystallise or unmix. VASP then calculated the cells in r²SCAN+rVV10 at one k-point, without spin. A cell counts as relaxed if no force is over 0.15 eV/Å. A learned potential proposes how the ions follow a strain or a field, and directions in which it slides are pinned. That can leave one cell's modulus a fifth too high. The moduli are Voigt's averages, an upper bound. Neighbours are counted within 1.32 times the cation's usual distance to its three nearest anions, and their means are over the cations. The mean bond length averages each kind of bond's median. The formation energy is from the elements' crystals and molecules, whose runs had their own cutoff and k-meshes, with no correction. The electrons' responses are plain r²SCAN's. The spectrum is of independent electrons on a finer mesh, with the empty bands raised by HSE06's shift. Tauc's line is fitted where α is 30,000 to 200,000 per cm, and no gap is given where it ends well below the cells' lowest transitions. The index is at 633 nm, from ε∞ in a finite field, with that spectrum's dispersion.", "check_against_measurements": {"summary": "Against measurements on dense films and bulk glasses of oxides and oxynitrides, this method's mean error, and its root-mean-square error in a change, were: density 1% low and 5% (45 cases); Young's modulus 18% low and 21% (29 cases); index 1% high and 3% (34 cases); dielectric constant κ 3% low and 37% (76 cases); Tauc gap 13% low and 23% (31 cases, and 1 with no value). Over amorphous materials of all sorts, they were 1% high and 2% for 50 bond lengths, and 1% high and 13% for 53 coordination numbers. No formation energy or thermal conductivity was compared.", "properties": {"density": {"bar": "met", "least_change_taken_as_resolved": "12%"}, "Young's modulus": {"bar": "missed, with an error in a change of 21% (23% among films), against a bar of 11% and 64% for predicting no change", "least_change_taken_as_resolved": "26%"}, "refractive index": {"bar": "missed, with an error in a change of 4.1% among films, against a bar of 3.5% and 19% for predicting no change", "least_change_taken_as_resolved": "7%"}, "dielectric constant κ": {"bar": "missed, with an error in a change of 37% (45% among films), against a bar of 15% and 90% for predicting no change", "least_change_taken_as_resolved": "57%"}, "Tauc gap": {"bar": "missed, with an error in a change of 23%, against a bar of 9% and 39% for predicting no change", "least_change_taken_as_resolved": "26%"}, "mean bond length": {"bar": "missed, with an error in a change of 2.7% among films, against a bar of 2% and 22% for predicting no change", "least_change_taken_as_resolved": "4%"}, "mean coordination number": {"bar": "missed, with an error in a change of 13% (15% among films), against a bar of 10% and 69% for predicting no change", "least_change_taken_as_resolved": "17%"}}}, "caution": "Some of these results are doubtful; see the notes after them.", "atoms_in_the_cell": {"B": 5, "N": 34, "O": 25, "Si": 29, "Y": 7}, "density_g_per_cm3": 3.269, "youngs_modulus_gpa": 152.134, "mean_coordination": 4.244, "mean_bond_length_angstrom": 1.84, "formation_energy_ev_per_atom": -1.931, "static_dielectric_constant": 9.021, "refractive_index": 1.905, "tauc_gap_ev": 4.327, "bulk_modulus_gpa": 108.336, "shear_modulus_gpa": 60.087, "electronic_dielectric_constant": 3.527, "hse06_gap_between_levels_at_gamma_ev": 3.318, "failures": [], "structure_from_the_learned_potential": {"cubic_cell_side_angstrom": 10.647, "positions_angstrom": {"B": [[7.405, 1.458, 4.271], [3.433, 9.015, 2.695], [4.988, 2.149, 3.373], [8.597, 10.465, 7.25], [1.585, 1.588, 8.807]], "N": [[4.649, 5.078, 0.507], [4.008, 3.356, 8.953], [3.307, 4.85, 6.024], [4.775, 9.42, 2.922], [7.317, 2.46, 5.284], [4.894, 10.427, 5.816], [2.054, 3.043, 4.128], [1.319, 9.317, 6.192], [8.974, 9.531, 6.144], [7.33, 0.514, 7.334], [9.995, 3.002, 3.618], [2.316, 9.72, 3.379], [6.169, 6.478, 9.211], [0.359, 0.653, 2.505], [8.296, 8.177, 10.209], [9.18, 7.01, 2.134], [6.258, 1.039, 3.394], [7.489, 4.494, 3.374], [9.847, 0.132, 7.933], [6.402, 7.106, 1.266], [2.563, 5.639, 9.303], [8.519, 0.716, 3.765], [2.639, 7.263, 4.613], [6.378, 5.21, 5.813], [0.263, 5.61, 3.363], [3.489, 5.061, 3.118], [4.798, 0.621, 8.516], [0.164, 8.534, 3.677], [5.263, 6.994, 3.77], [2.174, 1.163, 7.602], [4.989, 3.202, 4.421], [7.368, 8.997, 2.515], [3.24, 7.764, 1.964], [2.881, 9.143, 8.707]], "O": [[8.799, 2.606, 9.894], [2.003, 6.963, 7.117], [0.755, 9.195, 0.903], [6.208, 2.212, 10.287], [0.17, 0.818, 5.261], [0.448, 4.415, 5.851], [2.679, 3.691, 0.833], [2.198, 0.963, 9.927], [10.119, 4.651, 8.557], [4.567, 2.674, 2.07], [4.639, 7.055, 6.457], [6.278, 2.912, 7.784], [0.47, 6.279, 0.447], [0.612, 2.548, 8.93], [6.23, 8.992, 8.126], [8.289, 7.403, 7.699], [7.264, 4.629, 0.074], [0.458, 8.188, 8.753], [9.297, 6.975, 5.2], [3.918, 1.11, 3.667], [6.904, 7.964, 5.54], [7.909, 2.541, 1.658], [9.584, 4.353, 1.392], [8.948, 2.729, 7.325], [8.379, 0.117, 0.971]], "Si": [[6.121, 5.85, 0.144], [3.464, 4.014, 4.529], [3.151, 0.147, 8.677], [4.018, 4.206, 1.781], [3.618, 6.736, 3.261], [10.106, 1.316, 3.778], [1.618, 8.609, 4.577], [9.943, 7.047, 3.705], [7.674, 0.031, 2.413], [9.711, 3.106, 8.678], [10.305, 5.747, 1.733], [5.078, 10.591, 4.151], [6.599, 3.976, 4.664], [7.952, 7.867, 1.282], [8.674, 3.659, 2.63], [3.134, 6.524, 6.037], [5.875, 6.727, 5.321], [7.492, 2.168, 6.915], [7.095, 7.834, 8.879], [1.712, 8.475, 7.716], [0.532, 4.08, 4.292], [3.398, 4.454, 10.084], [10.5, 10.272, 6.403], [5.764, 10.37, 7.327], [7.515, 3.018, 0.175], [0.76, 9.651, 2.469], [8.4, 7.958, 6.118], [5.256, 2.225, 8.958], [5.889, 8.092, 2.606]], "Y": [[2.261, 7.549, 10.561], [9.797, 6.578, 9.303], [1.665, 4.365, 7.615], [9.781, 10.089, 10.177], [2.245, 1.826, 2.063], [5.196, 5.038, 7.678], [2.541, 0.898, 5.447]]}}, "structure_relaxed_by_dft": {"cubic_cell_side_angstrom": 10.633, "positions_angstrom": {"B": [[7.402, 1.452, 4.28], [3.433, 9.011, 2.671], [4.993, 2.15, 3.357], [8.593, 10.459, 7.248], [1.591, 1.568, 8.811]], "N": [[4.628, 5.081, 0.496], [3.996, 3.336, 8.939], [3.294, 4.837, 6.011], [4.775, 9.41, 2.897], [7.317, 2.466, 5.277], [4.887, 10.427, 5.798], [2.036, 3.038, 4.108], [1.328, 9.31, 6.185], [8.973, 9.509, 6.145], [7.329, 0.522, 7.316], [9.962, 3.011, 3.617], [2.314, 9.703, 3.357], [6.156, 6.477, 9.203], [0.364, 0.668, 2.505], [8.274, 8.183, 10.195], [9.192, 7.026, 2.117], [6.256, 1.046, 3.386], [7.448, 4.515, 3.365], [9.847, 0.146, 7.93], [6.412, 7.074, 1.279], [2.559, 5.62, 9.265], [8.513, 0.699, 3.786], [2.616, 7.246, 4.596], [6.357, 5.206, 5.825], [0.26, 5.608, 3.355], [3.473, 5.05, 3.105], [4.807, 0.616, 8.497], [0.147, 8.545, 3.684], [5.242, 6.986, 3.773], [2.174, 1.149, 7.601], [4.97, 3.185, 4.42], [7.347, 8.993, 2.499], [3.251, 7.754, 1.949], [2.895, 9.117, 8.685]], "O": [[8.789, 2.577, 9.909], [1.978, 6.944, 7.108], [0.762, 9.191, 0.901], [6.194, 2.182, 10.28], [0.176, 0.827, 5.257], [0.435, 4.409, 5.846], [2.667, 3.671, 0.827], [2.23, 0.939, 9.935], [10.118, 4.637, 8.594], [4.581, 2.679, 2.058], [4.611, 7.053, 6.449], [6.275, 2.917, 7.775], [0.488, 6.268, 0.437], [0.621, 2.53, 8.959], [6.231, 8.98, 8.102], [8.279, 7.386, 7.689], [7.235, 4.602, 0.056], [0.462, 8.189, 8.752], [9.285, 6.952, 5.192], [3.902, 1.103, 3.637], [6.891, 7.962, 5.531], [7.88, 2.539, 1.682], [9.547, 4.368, 1.386], [8.946, 2.741, 7.34], [8.397, 0.13, 0.983]], "Si": [[6.113, 5.837, 0.142], [3.45, 4.004, 4.518], [3.167, 0.133, 8.655], [4.013, 4.204, 1.77], [3.605, 6.722, 3.248], [10.088, 1.323, 3.774], [1.615, 8.606, 4.569], [9.93, 7.049, 3.697], [7.678, 0.04, 2.422], [9.709, 3.087, 8.703], [10.303, 5.745, 1.726], [5.068, 10.578, 4.13], [6.58, 3.98, 4.666], [7.947, 7.868, 1.278], [8.646, 3.678, 2.636], [3.109, 6.513, 6.024], [5.859, 6.726, 5.32], [7.496, 2.177, 6.908], [7.087, 7.829, 8.873], [1.711, 8.461, 7.703], [0.519, 4.078, 4.284], [3.382, 4.436, 10.064], [10.494, 10.257, 6.4], [5.767, 10.359, 7.305], [7.495, 2.993, 0.188], [0.749, 9.647, 2.469], [8.39, 7.945, 6.108], [5.253, 2.215, 8.942], [5.88, 8.068, 2.602]], "Y": [[2.288, 7.526, 10.53], [9.788, 6.577, 9.295], [1.646, 4.34, 7.61], [9.787, 10.084, 10.16], [2.275, 1.78, 2.032], [5.17, 5.038, 7.684], [2.527, 0.938, 5.429]]}}, "notes_on_the_results": {"known_limit": "Over the 6 cells of amorphous Si₇₀Y₁₈B₁₂ oxynitride with 57% N, 3 of the 30 B atoms have only two neighbours. The learned potential's fast quench often leaves such atoms, so boron's coordination here, and the properties that depend on it, needn't be a real glass's."}, "run_times": ["melt and quench on the learned potential PET-MAD-S 1.6 (with VASP's single points, to correct its pressure), 6 runs (100 atoms): 3,390 to 6,471 s each on 4 vCPUs (AMD EPYC, Intel Xeon).", "r²SCAN+rVV10 relaxation in VASP, 6 runs (100 atoms): 322 to 657 s each on 16 vCPUs (AMD EPYC).", "r²SCAN response to a field in VASP, 4 runs (100 atoms): 961 to 2,166 s each on 16 vCPUs (AMD EPYC).", "r²SCAN+rVV10 force constants in VASP, 4 runs (100 atoms): 483 to 592 s each on 16 vCPUs (AMD EPYC).", "r²SCAN+rVV10 elastic constants in VASP, 6 runs (100 atoms): 577 to 1,160 s each on 16 vCPUs (AMD EPYC, Intel Xeon).", "HSE06 levels in VASP, 4 runs (100 atoms): 146 to 222 s each on 16 vCPUs (AMD EPYC).", "r²SCAN optical spectrum in VASP, 4 runs (100 atoms): 390 to 806 s each on 16 vCPUs (AMD EPYC)."]}